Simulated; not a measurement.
{"formula": "Fr3Co2F7", "space_group": "I4/mmm", "property": "band gap", "method": {"name": "HSE06, without phonons or spin–orbit coupling, but for the values that name the coupling", "program": "dft", "known_error": "In our tests on 44 magnetic insulators of 3d metals, HSE06 missed the measured gap, mostly an edge of absorption, by 0.7 eV on average, and was usually too wide."}, "notes": ["Whether the gap is direct is judged in the zone of the magnetic cell, which is twice as large as the crystal's primitive cell and folds its bands.", "Excitations within a partly filled d shell can absorb light far below this gap.", "That is with the moments along c, and is only an estimate, since a magnet's band edges may be other states in the two methods.", "The remaining notes are on the crystal's structure and ground state.", "Nearly all the compounds of Fr from which the hull is built are copies of like elements' compounds, so a missing competing phase is likelier than usual.", "r²SCAN+U can choose the wrong magnetic order, or give one to a crystal that really has none."], "values": {"band_gap_eV": 5.14, "gap_type": "direct", "least_direct_gap_eV": 5.14, "band_gap_with_spin_orbit_eV": 5.12, "sizes_of_the_largest_moments_within_atomic_spheres_μB": {"Co": 2.63}}, "structure": {"cell": {"a": 4.297, "c": 23.667}, "sites": [["Fr", "2a", 0, 0, 0], ["Fr", "4e", 0, 0, 0.1854], ["Co", "4e", 0, 0, 0.4107], ["F", "2b", 0, 0, 0.5], ["F", "4e", 0, 0, 0.3266], ["F", "8g", 0, 0.5, 0.0918]], "relaxed_in": "r²SCAN+U (U = 2.3 eV on Co)", "starting_structure": "a guess, made by putting other elements into another crystal's structure, with its cell estimated from like compounds, by learned potentials and a fit to DFT's volumes"}, "ground_state": {"method": "r²SCAN+U", "program": "dft", "energy_above_hull_meV_per_atom": 33, "band_gap_eV": 3.94, "band_gap_with_spin_orbit_eV": 3.91, "magnetic_order": "antiferromagnetic"}, "notes_on_the_results": {"notes": ["The gap with spin–orbit coupling is HSE06's, less the 0.02 eV that the coupling takes from the gap in r²SCAN+U on this structure."]}, "run_times": {"this_property": ["HSE06 single point with band energies (24 atoms, 9 k-points, bands at 2 k-points, spin-polarised): 86 s on 32 vCPUs (Intel Xeon)."]}}